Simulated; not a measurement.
{"formula": "MgSnF6", "space_group": "R-3", "property": "surface energy and band edges", "of": {"face": "(1 0 -1 4)", "termination": "half a plane of F, with half a plane of F at 0.61 Å and MgSnF2 at 1.67 Å beneath it as cut"}, "method": {"name": "r²SCAN on a slab, with HSE06 for the band edges that are marked so", "program": "dft", "known_error": "In our tests on ten faces, ionisation energies were on average 0.4 eV off in HSE06 and 0.8 in r²SCAN, and up to 1.1 and 1.7 too low (MgO), and seven faces' affinities 0.3 and 0.4 eV off on average, and up to 0.9 and 1.2; the surface energy is untested."}, "notes": ["The band edges are the crystal's own, and leave out the face's states in the gap.", "The cut isn't flat, but goes round some atoms.", "The cut breaks 10.2 Mg–F (1.98 Å) bonds per nm², for the two new faces together.", "The slab is bare and stoichiometric. A learned potential (PET-OMat) chose its cut and starting positions, from which r²SCAN relaxed it, with its middle held. A reconstruction may have been missed.", "The values leave out spin–orbit coupling.", "The remaining notes are on the crystal's structure and ground state.", "The gap of a halide in r²SCAN is typically 25 to 35% too narrow, by our tests."], "caution": "Some of these results are doubtful; see the notes after them.", "structure": {"cell": {"a": 5.194, "c": 13.744}, "sites": [["Mg", "3a", 0, 0, 0], ["Sn", "3b", 0, 0, 0.5], ["F", "18f", -0.0006, 0.3875, 0.7503]], "relaxed_in": "r²SCAN", "starting_structure": "a calculated one from the Materials Project", "slab": {"atoms": 48, "thickness_A": 16.4, "surface_cell": {"a": 5.19, "b": 7.55, "gamma": 90.0}}}, "values": {"surface_energy_J_per_m2": 0.82, "ionisation_energy_eV": 11.42, "electron_affinity_eV": 5.1, "ionisation_energy_hse06_eV": 12.62, "electron_affinity_hse06_eV": 4.82, "gap_at_face_eV": 4.51, "filled_surface_states_above_valence_top_eV": 1.81, "tensile_surface_stress_averaged_over_directions_N_per_m": 0.4, "outer_atoms_move_out_from_slab_middle_A": {"F": 0.07}}, "ground_state": {"method": "r²SCAN", "program": "dft", "energy_above_hull_meV_per_atom": 0, "magnetic_order": "none"}, "notes_on_the_results": {"notes": ["The gap is wider than any in our tests, so the band edges may be off by more than in those.", "The remaining notes are on the crystal's structure and ground state.", "Learned potentials relaxed some other structures of this formula and put them higher, and DFT didn't calculate them, so one may still be lower."]}, "run_times": {"this_property": ["The learned potential PET-OMat, first guess at the structure, which DFT may not use (8 atoms): 7 s on 4 vCPUs (Intel Xeon).", "The learned potential PET-OMat, screening and relaxations of candidate slabs, 3 runs (at most 128 atoms): from 86 s (1 face) to 10 min (13 faces) on 16 vCPUs (AMD EPYC), summing to 13 min.", "r²SCAN relaxation in a fixed cell (24 atoms, 12 k-points, cell with vacuum, 6 steps): 18 s on 4 vCPUs (AMD EPYC 9R45).", "r²SCAN relaxation in a fixed cell, 5 runs (cell with vacuum): from 16 s (32 atoms, 9 k-points, 6 steps) to 32 s (48 atoms, 12 k-points, 7 steps) on 16 vCPUs (AMD EPYC), summing to 2.0 min.", "r²SCAN single point, 6 runs (cell with vacuum): from 9 s (24 atoms, 16 k-points) to 18 s (48 atoms, 12 k-points) on 16 vCPUs, summing to 87 s.", "r²SCAN single point, 6 runs: from 6 s (8 atoms, 120 k-points) to 24 s (32 atoms, 6 k-points, cell with vacuum) on 4 vCPUs, summing to 89 s.", "r²SCAN single point with band energies, 3 runs (cell with vacuum): from 29 s (40 atoms, 16 k-points, bands at 38 k-points) to 40 s (48 atoms, 12 k-points, bands at 29 k-points) on 16 vCPUs (AMD EPYC), summing to 1.8 min.", "r²SCAN single point with band energies (8 atoms, 4×4×4 k-mesh, bands at 1 k-point): 5 s on 4 vCPUs (AMD EPYC).", "HSE06 single point (8 atoms, 4×4×4 k-mesh): 7 s on 16 vCPUs (AMD EPYC).", "HSE06 single point, 3 runs (cell with vacuum): from 28 s to 35 s (both of those: 32 atoms, 6 k-points) on 16 vCPUs (AMD EPYC), summing to 95 s.", "Together these used 5.4 vCPU-hours.", "These runs were for 3 cuts of its faces together."]}}